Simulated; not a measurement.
{"formula": "Rb2PbSbH", "space_group": "P2_1/m", "property": "orbital make-up of the electronic states", "method": {"name": "r²SCAN+rVV10, with Löwdin's projections of the states", "program": "our DFT code", "known_error": "In our tests on 61 crystals, our DFT code and VASP agreed within 0.05 eV on a centre and 1 point on a share nine times in ten, but another choice of orbitals often changes a share by 10 to 60% of itself, and typically moves a centre by 0.1 eV, or by 0.3 for an early metal's d and 0.7 for a metal's p."}, "notes": ["Our DFT code projects the states on free atoms' orbitals, made orthogonal by Löwdin's method, and our own script averages over energy, so counts and shares are approximate.", "A shell's centre is the mean energy of the middle 80% of its filled states, over all its element's atoms, and its marks are the means around their 10% and 90% points. Its count includes its share of the bonds, so a formally empty shell has one too.", "Energies are from the valence-band top, and states are counted down to −12 eV, or −17 for Rb 4p, Pb 6s, Pb 6p, Sb 5s and Sb 5p. A shell may have gaps between its marks, so its centre is a mean and needn't be a level. Weight in a distant band can pull a mark far out, and the centre too.", "The shares of the highest filled and the lowest empty state are means over any states that are degenerate with them. Those within 0.3 eV can differ, since a flatter band nearby can outweigh that state.", "The rest of the states lies in shells that aren't named, such as most elements' outer s, or in no orbital, as between the atoms. Most metals' empty p shells aren't projected on, so their neighbours' counts and shares take in part of that weight.", "These states are calculated without spin–orbit coupling, which would split Pb 6p, Rb 4p and Sb 5p.", "The remaining notes are on the crystal's structure and ground state.", "Without spin–orbit coupling, a narrow gap in r²SCAN+rVV10 of a compound of Sb, Te, Hg or Tl can be too wide as well as too narrow."], "structure": {"cell": {"a": 9.78, "b": 4.382, "c": 9.742, "beta": 112.01}, "sites": [["Rb", "2e", 0.1437, 0.25, 0.1894], ["Rb", "2e", 0.7311, 0.25, 0.1376], ["Pb", "2e", 0.6467, 0.25, 0.4768], ["Sb", "2e", 0.5188, 0.25, 0.7267], ["H", "2e", 0.0787, 0.25, 0.8756]], "relaxed_in": "r²SCAN+rVV10", "starting_structure": "a calculated one from the Alexandria database"}, "values": {"filled_shells": {"Rb 4p": {"electrons_per_atom": 6.0, "centre_eV": -11.91, "lower_mark_eV": -12.1, "upper_mark_eV": -11.7}, "Pb 6s": {"electrons_per_atom": 1.8, "centre_eV": -8.15, "lower_mark_eV": -10.5, "upper_mark_eV": -4.0}, "Pb 6p": {"electrons_per_atom": 2.3, "centre_eV": null, "lower_mark_eV": null, "upper_mark_eV": -0.8}, "Sb 5s": {"electrons_per_atom": 1.7, "centre_eV": -8.32, "lower_mark_eV": -10.4, "upper_mark_eV": -5.8}, "Sb 5p": {"electrons_per_atom": 3.8, "centre_eV": -1.56, "lower_mark_eV": -4.6, "upper_mark_eV": -0.2}, "H 1s": {"electrons_per_atom": 1.6, "centre_eV": -1.54, "lower_mark_eV": -2.0, "upper_mark_eV": -1.3}}, "shares_within_0.3_eV_of_the_valence_band_top_percent": {"Sb 5p": 74, "Pb 6p": 12, "Pb 6s": 6, "H 1s": 1, "the rest": 6}, "shares_within_0.3_eV_of_the_conduction_band_bottom_percent": {"Pb 6p": 64, "Pb 6s": 5, "H 1s": 5, "Sb 5p": 3, "the rest": 22}, "shares_of_the_highest_filled_state_percent": {"Sb 5p": 75, "Pb 6p": 11, "Pb 6s": 7, "the rest": 6}, "shares_of_the_lowest_empty_state_percent": {"Pb 6p": 63, "Pb 6s": 6, "H 1s": 4, "Sb 5p": 2, "Sb 5s": 1, "the rest": 24}}, "ground_state": {"method": "r²SCAN+rVV10", "program": "our DFT code", "energy_above_hull_meV_per_atom": 68, "magnetic_order": "none"}, "notes_on_the_results": {"notes": ["Part of Pb 6p lies far down, among the s bands, which pull its lower mark down to −7.8 eV, and can pull its centre too, which comes out at −2.32 eV, so neither is given as a value.", "The highest energy at which Rb 4p holds most of the states is −11.64 eV, and the next band begins 0.75 eV above that."]}, "run_times": {"this_property": ["Our DFT code, r²SCAN+rVV10 single point with density of states (10 atoms, 112 k-points, 468-point k-mesh for the density of states): 36 s on 16 vCPUs (Intel Xeon)."]}}